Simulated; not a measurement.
{"formula": "CaY3Zn4", "space_group": "P4/mmm", "property": "Bader charges", "method": {"name": "r²SCAN, with Bader's analysis of the density", "program": "our DFT code", "known_error": "In our tests on over 100 crystals, our DFT code's and VASP's mean charges of an element differed by 0.01 e in the median, and by about 0.3 e at most, in perchlorates, where our DFT code's match a calculation with all the electrons."}, "notes": ["A Bader charge is not an oxidation state: in a salt it's usually smaller, and in an alloy it also counts how the atoms share the space.", "Our own script averages the atoms' charges, and gives any maximum of the density on a bond between two like atoms of a non-metal or metalloid to those atoms.", "Electrons between the atoms, as in an electride, count as an atom's unless the density has a maximum there."], "structure": {"cell": {"a": 5.061, "c": 7.163}, "sites": [["Ca", "1a", 0, 0, 0], ["Y", "1b", 0, 0, 0.5], ["Y", "1c", 0.5, 0.5, 0], ["Y", "1d", 0.5, 0.5, 0.5], ["Zn", "4i", 0, 0.5, 0.2571]], "relaxed_in": "r²SCAN", "starting_structure": "a calculated one from the Alexandria database"}, "values": {"mean_charges_e": {"Ca": 1.31, "Y": 1.48, "Zn": -1.44}, "mean_basin_volumes_Å3": {"Ca": 14.4, "Y": 17.9, "Zn": 28.8}}, "ground_state": {"method": "r²SCAN", "program": "our DFT code", "energy_above_hull_meV_per_atom": 10, "magnetic_order": "none"}, "run_times": {"this_property": ["Our DFT code, r²SCAN single point with Bader charges (8 atoms, 490 k-points): 19 s on 4 vCPUs (AMD EPYC)."]}}